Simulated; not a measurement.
{"film": "amorphous ZnSnO₃", "gas": "O₂", "method": "Plane-wave PAW DFT in VASP 6.6.1, at Γ, in fixed periodic cells with one neutral molecule or atom of the gas. The learned potential PET-MAD-S 1.6, with D3, proposed the sites and paths, and chose the optimiser's steps. It knows no spin, so it was shown N₂ in place of O₂. The search can therefore miss places where O₂ takes an electron from the film or reacts with it. Any structure here was then relaxed on r²SCAN+rVV10's own forces, with a cutoff of 400 eV and VASP's standard PAW datasets for most non-metals. Those settings also gave the vibrations, and leave multiple bonds such as N₂'s about 1% too long. Energies are single points at those structures, with more accurate datasets and a cutoff of 600 eV, in r²SCAN+rVV10, rev-vdW-DF2, PBE0-D3(BJ) and r²SCAN. The last lacks long-range dispersion, and any of them may prefer another site or path than the first's. O₂ is held in its triplet. Energies have no zero-point or thermal term, unless they say so.", "cells": "The film is modelled by 6 periodic cells, with no surface, which were chosen from 8 for a low energy and a wide gap. First the learned potential PET-MAD-S 1.6 quenched them from the melt at a median of about 60 K/ps, with springs to keep hot anions from pairing. r²SCAN, in an earlier build of our DFT code, then aged each by keeping whichever of over 100 local disturbances lowered it, and r²SCAN+rVV10 relaxed it to zero stress. This case tried 5 of them, with their atoms relaxed again in VASP.", "check_against_measurements": "This case has no verdict of its own. r²SCAN+rVV10's medians, with zero-point energy, were compared with measurements by marks that were set beforehand. For He, Ne, H₂, O₂, Ar and N₂ in plain, melt-quenched amorphous SiO₂ they're 0.07 eV from silica glass's heats of solution on average, and five bind too strongly. That passes the mark of 0.1 eV, but is 64% of their mean size, so it shows little more than that they're small. SiO₂ of ordinary density that was built by bond switching does the same.", "known_errors": "These are in r²SCAN+rVV10, with percentages of the values' mean size. A case's cells scatter by 0.12 eV (33%) on average, as a standard deviation, so a median of five is itself rough. In cells of 22 films, nearly all of light elements, eight k-points, relaxing at the final settings, or single points in a second code (our DFT code) each moved the value by at most 0.006 eV (under 2%) on average, as did eight copies of the cell with one molecule, in the learned potential. A harder search from another seed found a site more than 0.05 eV lower in 1 of 30 cells, by 0.38 eV (57% of that one).", "film_alone": {"atoms_in_a_cell": {"O": 63, "Sn": 21, "Zn": 21}, "density_g_per_cm3": 6.34, "median_gap_at_Γ_eV": {"r²SCAN+rVV10": 1.23, "rev-vdW-DF2": 0.78, "PBE0-D3(BJ)": 3.14, "r²SCAN": 1.27}}, "definitions": "A cell's energy of solution is that of moving one molecule or atom from the vacuum to the lowest site found in that cell, and is negative where it binds. The gas has to stay whole, with no new covalent bond, though it may bind to a metal's ion, and H₂O, NH₃, HF and H₂ to any cation. The potential relaxed it from dozens of starts in each cell, and r²SCAN+rVV10 from the lowest few of those. A real film also has rare sites that cells so small lack, which could hold the first of a gas more tightly. The gas's vibrations are harmonic, with the film held. One whose force constant is negative or under 0.05 eV/Å² is listed as soft, and is raised to that wherever it's used. The film's strain energy is that of its atoms as they stand, with the gas taken away, minus the relaxed film's. Two of the film's atoms count as bonded up to 0.33 Å beyond their covalent radii's sum, but not a metal to a metal, Si or Ge, nor two cations that only share an edge. A bond is listed as broken or made only if their distance also changes by more than 0.5 Å.", "cells_with_a_value": 3, "doubts": ["Some of these results are doubtful; see the notes after them."], "free_gas_in_r²SCAN+rVV10": {"bonds_Å": [1.224], "wavenumbers_per_cm": [1640]}, "median_energy_of_solution_eV": {"r²SCAN+rVV10": 0.87, "rev-vdW-DF2": 1.21, "PBE0-D3(BJ)": 1.23, "r²SCAN": 1.23}, "methods_with_dispersion_agree": {"on_the_sign": true, "spread_eV": 0.36, "as_a_percent_of_r²SCAN+rVV10's": 41}, "r²SCAN+rVV10's_median_with_the_gas's_zero-point_energy_eV": 0.92, "by_cell": {"cell 2": {"energy_above_the_free_gas_eV": {"r²SCAN+rVV10": 0.87, "rev-vdW-DF2": 1.21, "PBE0-D3(BJ)": 1.23, "r²SCAN": 1.23}, "r²SCAN+rVV10": {"zero-point_energy_above_the_free_gas's_eV": 0.05, "gas's_wavenumbers_per_cm": [110, 160, 190, 250, 260, 1490], "gas's_bonds_Å": [1.238], "nearest_contacts_Å": "O···Zn 2.33, O···O 2.42, O···O 2.52, O···O 2.69, O···O 2.74, O···Zn 2.76", "gas's_Bader_charge": -0.16, "gas's_share_of_its_free_spin": 0.92, "from_its_centre_to_the_untouched_film's_nearest_atom_Å": 0.82, "film's_largest_move_Å": "Zn 2.08", "film's_strain_energy_eV": 0.69, "film's_bonds_changed": {"broken": {"Sn–O": 2, "Zn–O": 1}, "made": {"Sn–O": 2, "Zn–O": 2}}, "gas's_atoms_from_its_centre_Å": "O 0.02 -0.29 -0.55; O -0.02 0.29 0.55", "film's_atoms_within_4_Å_of_that_centre": "O -1.95 -1.04 1.17; O 2.15 1.41 -0.10; Zn 0.81 -2.48 -0.46; O 0.49 -2.28 1.53; Zn 0.69 2.55 -0.93; O -1.25 2.56 -0.35; O -0.02 1.61 -2.45; Zn -2.31 -1.76 -0.57; O 2.23 -1.68 -1.48; O -2.99 0.09 -1.05; Zn -2.89 0.57 1.21; O -0.90 -2.87 -1.24; Sn -2.03 1.70 -2.03; O 1.84 0.64 2.77; Sn 3.26 0.04 -1.03; Sn -1.06 -1.75 2.74; O 0.20 2.58 2.49; Sn 2.21 2.34 1.75; Zn 0.83 0.25 -3.64; O -0.95 -0.08 3.71; O 3.82 -0.80 0.83"}}, "cell 3": {"energy_above_the_free_gas_eV": {"r²SCAN+rVV10": 1.31, "rev-vdW-DF2": 1.49, "PBE0-D3(BJ)": 1.83, "r²SCAN": 1.67}, "r²SCAN+rVV10": {"zero-point_energy_above_the_free_gas's_eV": 0.04, "gas's_wavenumbers_per_cm": [110, 150, 170, 220, 240, 1460], "gas's_bonds_Å": [1.242], "nearest_contacts_Å": "O···O 2.34, O···Zn 2.38, O···Zn 2.44, O···O 2.58, O···O 2.66, O···Sn 2.74", "gas's_Bader_charge": -0.21, "gas's_share_of_its_free_spin": 0.9, "from_its_centre_to_the_untouched_film's_nearest_atom_Å": 1.5, "film's_largest_move_Å": "O 2.31", "film's_strain_energy_eV": 1.13, "film's_bonds_changed": {"broken": {"Zn–O": 4, "Sn–O": 2}, "made": {"Zn–O": 3, "Sn–O": 4}}, "gas's_atoms_from_its_centre_Å": "O 0.35 -0.12 -0.50; O -0.35 0.12 0.50", "film's_atoms_within_4_Å_of_that_centre": "O 0.63 2.17 -0.91; Zn 2.37 -0.87 0.52; Zn -2.11 -1.56 0.33; O 1.21 -2.52 -0.10; O -2.33 -0.66 -1.44; O -0.72 -2.18 1.77; Sn -1.04 -0.01 -2.86; O -2.20 2.18 0.19; O 2.98 1.01 0.33; O 1.68 -0.30 2.75; O -0.77 0.83 3.16; O -2.98 -0.36 1.55; O -0.04 -1.75 -2.93; Sn 2.08 2.82 0.23; Sn -0.13 -1.13 3.34; O -1.87 1.86 -2.43; Sn -2.55 1.50 2.13; Sn -0.92 3.29 -1.26; O 3.14 -1.36 -1.29; Sn 1.66 -2.55 -2.07; Zn -3.44 1.14 -0.96; O 0.47 1.02 -3.63; O 1.21 3.02 2.07; Zn 1.14 1.63 3.37; O -1.84 -3.50 -0.03; Sn 0.03 -3.94 0.68"}}, "cell 4": {"energy_above_the_free_gas_eV": {"r²SCAN+rVV10": 0.71, "rev-vdW-DF2": 0.88, "PBE0-D3(BJ)": 1.17, "r²SCAN": 1.07}, "r²SCAN+rVV10": {"zero-point_energy_above_the_free_gas's_eV": 0.05, "gas's_wavenumbers_per_cm": [100, 140, 170, 200, 310, 1540], "gas's_bonds_Å": [1.231], "nearest_contacts_Å": "O···Zn 2.10, O···O 2.50, O···O 2.52, O···O 2.52, O···O 2.67, O···Zn 2.75", "gas's_Bader_charge": -0.12, "gas's_share_of_its_free_spin": 0.93, "from_its_centre_to_the_untouched_film's_nearest_atom_Å": 1.33, "film's_largest_move_Å": "O 1.62", "film's_strain_energy_eV": 0.53, "film's_bonds_changed": {"broken": {"Zn–O": 4}, "made": {"Zn–O": 2, "Sn–O": 2}}, "gas's_atoms_from_its_centre_Å": "O 0.00 0.55 0.27; O 0.00 -0.55 -0.27", "film's_atoms_within_4_Å_of_that_centre": "Zn -1.78 -1.60 0.08; O 2.09 -0.37 1.34; O 1.84 0.33 -1.72; O -1.87 -1.30 1.89; O -1.69 2.36 0.73; Zn 0.99 0.33 2.85; O -1.00 1.78 -2.28; O -2.67 -0.78 -1.35; Sn 0.33 0.56 -3.06; Zn -0.73 2.98 -0.81; O 1.35 2.21 1.86; O -0.52 -1.18 -3.16; O -1.12 -3.26 -0.66; O 1.82 -2.53 -1.65; Zn 0.01 -2.79 -2.27; O 1.44 3.12 -1.25; O -0.77 1.14 3.41; Sn -0.58 2.90 2.33; Sn 2.54 -2.24 1.99"}}}, "notes_on_the_results": {"doubts": ["There is no value in cells 1 and 5. The film's own relaxation didn't converge.", "At cell 2's lowest site, the film's relaxation with the gas taken out failed, so that energy may include a settling of the film's own.", "At cell 3's lowest site, the film's relaxation with the gas taken out failed, so that energy may include a settling of the film's own.", "In cell 3, 2 of r²SCAN+rVV10's relaxations to a site didn't converge, so a lower site may have been missed.", "At cell 4's lowest site, the film's relaxation with the gas taken out failed, so that energy may include a settling of the film's own."]}, "run_times": ["r²SCAN+rVV10 relaxation and vibrations of the free gas, in VASP (2 atoms): 442 s on 16 vCPUs (AMD EPYC).", "single points in r²SCAN+rVV10, then rev-vdW-DF2, then r²SCAN, then PBE0-D3(BJ), in VASP, 9 runs (2 to 107 atoms): 340 to 24,963 s each on 16 vCPUs (AMD EPYC, Intel Xeon).", "a relaxation of the film alone, in VASP, with no result, 6 runs: 2,602 to 7,450 s each on 16 vCPUs (AMD EPYC, Intel Xeon).", "r²SCAN+rVV10 relaxation of the film alone, in VASP, 5 runs (105 atoms): 911 to 6,115 s each on 16 vCPUs (AMD EPYC, Intel Xeon).", "the search for sites and paths with the learned potential PET-MAD-S 1.6, 3 runs (107 atoms): 8,085 to 12,284 s each on 16 vCPUs (AMD EPYC, Intel Xeon).", "r²SCAN+rVV10 relaxation of the gas at a site, in VASP, 7 runs (107 atoms): 1,209 to 4,198 s each on 16 vCPUs (AMD EPYC).", "r²SCAN+rVV10 search for the saddle at a top, in VASP, 19 runs (107 atoms): 2,815 to 19,234 s each on 16 vCPUs (AMD EPYC, Intel Xeon).", "r²SCAN+rVV10 relaxations from both sides of the highest top, in VASP, 3 runs (107 atoms): 4,807 to 8,061 s each on 16 vCPUs (AMD EPYC, Intel Xeon).", "single points in VASP, with no result as it passed its time limit: 28,804 s on 16 vCPUs (AMD EPYC).", "single points in r²SCAN+rVV10, then rev-vdW-DF2, then r²SCAN, then PBE0-D3(BJ), in VASP (107 atoms): 9,230 s on 32 vCPUs (Intel Xeon).", "single points in r²SCAN+rVV10, in VASP, 6 runs (105 atoms): 751 to 2,486 s each on 16 vCPUs (AMD EPYC).", "r²SCAN+rVV10 vibrations of the gas in the held film, in VASP, 6 runs (107 atoms): 2,948 to 5,194 s each on 16 vCPUs (AMD EPYC, Intel Xeon).", "a search for the saddle at a top, in VASP, with no result as it passed its time limit, 2 runs: 28,804 s each on 16 vCPUs (AMD EPYC, Intel Xeon).", "r²SCAN+rVV10 search for the saddle at a top, in VASP, 2 runs (107 atoms): 1,647 to 27,824 s each on 32 vCPUs (AMD EPYC)."]}